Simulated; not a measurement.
{"formula": "SbSeI", "space_group": "Pnma", "property": "the optical frequencies, with the atoms that move in each", "method": {"name": "lattice dynamics at Γ, starting from the crystal as relaxed in HSEsol", "program": "our DFT code", "run_in": "HSEsol", "as_run": ["Our DFT code calculated the vibrations at Γ by perturbation theory in HSEsol, for the relaxed crystal. The force constants come from a coarser k-mesh than usual, and are corrected by the change that r²SCAN shows between the two."], "in_general": "The harmonic frequencies at the zone centre of the primitive cell are calculated in the ground state's own method and magnetic order, for a metal or an insulator. They leave out the longitudinal shift, anharmonicity and the rest of the zone, so they can't show that a crystal is stable. Against 15 or more crystals' measurements, r²SCAN's and HSE06's highest frequency was typically 2 or 3% off, more if soft. Our DFT code gives the force constants, or VASP the forces on displaced atoms, from which our own scripts take them. The scripts impose the crystal's symmetry and the acoustic sum rule, and find the modes."}, "notes": ["Our DFT code calculated the vibrations at Γ by perturbation theory in HSEsol, for the relaxed crystal. The force constants come from a coarser k-mesh than usual, and are corrected by the change that r²SCAN shows between the two."], "structure": {"cell": {"a": 8.73, "b": 4.102, "c": 10.479}, "sites": [["Sb", "4c", 0.1143, 0.25, 0.1295], ["Se", "4c", 0.3349, 0.25, 0.4558], ["I", "4c", 0.0197, 0.25, 0.6777]], "relaxed_in": "HSEsol", "starting_structure": "a measured one from the Crystallography Open Database"}, "values": {"lowest_optical_vibration_at_Γ_in_cm⁻¹": 23, "highest_vibration_at_Γ_without_the_longitudinal_shift_in_cm⁻¹": 227}, "notes_on_the_results": {"notes": ["Optical vibrations at Γ in cm⁻¹, each with the element that has the largest share of its kinetic energy: 23 (68% Sb), 29 (46% I), 36 (55% Sb), 38 (67% I), 43 (71% I), 43 (98% Sb), 45 (58% Sb), 50 (93% Sb), 52 (76% I), 56 (95% I), 60 (67% I), 64 (64% I), 69 (56% I), 71 (97% I), 75 (94% I), 99 (46% Sb), 103 (54% I), 106 (52% Sb), 107 (59% I), 119 (37% Sb), 127 (43% Se), 130 (75% Se), 130 (79% Se), 141 (96% Se), 143 (96% Se), 175 (63% Se), 182 (62% Se), 187 (56% Se), 189 (51% Sb), 218 (70% Se), 222 (70% Se), 225 (58% Se), 227 (60% Se). In a polar crystal these are the transverse frequencies.", "Each element's frequency in cm⁻¹, if one of its atoms moved in every primitive cell, all in step, with the other atoms held, as a root mean square over sites and directions: Sb 118, Se 156 and I 73. The root mean square of all the frequencies at Γ, with the three acoustic ones as zero, is 120 cm⁻¹."]}, "run_times": {"this_calculation": ["Our DFT code, HSEsol DFPT Γ-point phonons with their ground state (12 atoms, 12 k-points): 12 min on 16 vCPUs (AMD EPYC).", "Our DFT code, r²SCAN DFPT Γ-point phonons with their ground state, 2 runs (12 atoms): 51 s (12 k-points) and 2.6 min (40 k-points) on 16 vCPUs (AMD EPYC).", "Together these used 4.0 vCPU-hours."]}}